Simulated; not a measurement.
{"formula": "La4AsTeSe2", "space_group": "P2/m", "property": "orbital make-up of the electronic states", "method": {"name": "r²SCAN+rVV10, with Löwdin's projections of the states", "program": "our DFT code", "known_error": "In our tests on 61 crystals, our DFT code and VASP agreed within 0.05 eV on a centre and 1 point on a share nine times in ten, but another choice of orbitals often changes a share by 10 to 60% of itself, and typically moves a centre by 0.1 eV, or by 0.3 for an early metal's d and 0.7 for a metal's p."}, "notes": ["Our DFT code projects the states on free atoms' orbitals, made orthogonal by Löwdin's method, and our own script averages over energy, so counts and shares are approximate.", "A shell's centre is the mean energy of the middle 80% of its filled states, over all its element's atoms, and its marks are the means around their 10% and 90% points. Its count includes its share of the bonds, so a formally empty shell has one too.", "Energies are from the Fermi level, and states are counted down to −12 eV, or −17 for La 5d, As 4s, As 4p, Te 5s, Te 5p and Se 4p. A shell may have gaps between its marks, so its centre is a mean and needn't be a level. Weight in a distant band can pull a mark far out, and the centre too.", "Densities of states are of both spins, and are converged to about 5%, except beside narrow peaks and in dips. Those at the Fermi level are averaged over about 0.1 eV, so beside a steep edge they take in its tail.", "The rest of the states lies in shells that aren't named, such as most elements' outer s, or in no orbital, as between the atoms. Most metals' empty p shells aren't projected on, so their neighbours' counts and shares take in part of that weight.", "The d shell of La is wide enough to take in part of the neighbours' states, so its weight in the filled states and at the Fermi level can be too high.", "The f shell of La is empty in the free atom, so its count is mixed in from other states, and its weight in the filled states and at the Fermi level depends much on the projection.", "These states are calculated without spin–orbit coupling, which would split Se 4p and Te 5p."], "values": {"filled_shells": {"La 5d": {"electrons_per_atom": 2.1, "centre_eV": null, "lower_mark_eV": null, "upper_mark_eV": -0.3}, "La 4f": {"electrons_per_atom": 0.2, "centre_eV": -2.25, "lower_mark_eV": -4.5, "upper_mark_eV": -0.2}, "As 4s": {"electrons_per_atom": 1.5, "centre_eV": -10.66, "lower_mark_eV": -10.7, "upper_mark_eV": -10.6}, "As 4p": {"electrons_per_atom": 3.7, "centre_eV": -2.67, "lower_mark_eV": -3.4, "upper_mark_eV": -2.4}, "Te 5s": {"electrons_per_atom": 1.5, "centre_eV": -12.18, "lower_mark_eV": -12.2, "upper_mark_eV": -12.1}, "Te 5p": {"electrons_per_atom": 4.3, "centre_eV": -3.9, "lower_mark_eV": -5.0, "upper_mark_eV": -3.2}, "Se 4p": {"electrons_per_atom": 4.5, "centre_eV": -4.36, "lower_mark_eV": -5.1, "upper_mark_eV": -3.4}}, "states_at_the_fermi_level_per_eV_per_atom": 0.46, "mean_states_per_eV_per_atom_in_ranges_from_the_fermi_level": {"−1.5 to 0 eV": 0.25, "−0.3 to 0 eV": 0.4, "0 to 0.3 eV": 0.54, "0 to 1.5 eV": 1.22}, "shares_at_the_fermi_level_percent": {"La 5d": 73, "La 4f": 16, "Se 4p": 3, "As 4p": 2, "Te 5p": 2, "the rest": 5}, "states_at_the_fermi_level_per_eV_per_atom_of_its_element": {"La 5d": 0.67, "La 4f": 0.14, "As 4s": 0.002, "As 4p": 0.069, "Te 5s": 0.001, "Te 5p": 0.068, "Se 4p": 0.053}}, "structure": {"cell": {"a": 7.554, "b": 4.372, "c": 7.663, "beta": 109.34}, "sites": [["La", "2m", 0.2615, 0, 0.77], ["La", "2n", 0.2497, 0.5, 0.235], ["As", "1a", 0, 0, 0], ["Te", "1f", 0, 0.5, 0.5], ["Se", "1e", 0.5, 0.5, 0], ["Se", "1g", 0.5, 0, 0.5]], "relaxed_in": "r²SCAN+rVV10", "starting_structure": "a calculated one from the Alexandria database"}, "ground_state": {"method": "r²SCAN+rVV10", "program": "our DFT code", "energy_above_hull_meV_per_atom": 21, "magnetic_order": "none"}, "notes_on_the_results": {"notes": ["Part of La 5d lies far down, among the s bands, which pull its lower mark down to −8.7 eV, and can pull its centre too, which comes out at −3.11 eV, so neither is given as a value.", "Within 1.5 eV of the Fermi level the density of states, per eV and atom and averaged over about 0.1 eV, is highest (5.58) at the upper end of that range. Within 1.5 eV of the Fermi level it is lowest (0.014) at the lower end of that range."]}, "run_times": {"this_property": ["Our DFT code, r²SCAN+rVV10 single point with density of states (8 atoms, 200 k-points, 1,215-point k-mesh for the density of states): 40 s on 16 vCPUs (AMD EPYC)."]}}